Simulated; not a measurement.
{"formula": "MgRh2Al", "space_group": "P4/mmm", "property": "Bader charges", "method": {"name": "r²SCAN, with Bader's analysis of the density", "program": "our DFT code", "known_error": "In our tests on over 100 crystals, our DFT code's and VASP's mean charges of an element differed by 0.01 e in the median, and by about 0.3 e at most, in perchlorates, where our DFT code's match a calculation with all the electrons."}, "notes": ["A Bader charge is not an oxidation state: in a salt it's usually smaller, and in an alloy it also counts how the atoms share the space.", "Our own script averages the atoms' charges, and gives any maximum of the density on a bond between two like atoms of a non-metal or metalloid to those atoms.", "Electrons between the atoms, as in an electride, count as an atom's unless the density has a maximum there."], "structure": {"cell": {"a": 3.013, "c": 6.126}, "sites": [["Mg", "1a", 0, 0, 0], ["Rh", "2h", 0.5, 0.5, 0.2657], ["Al", "1b", 0, 0, 0.5]], "relaxed_in": "r²SCAN", "starting_structure": "a calculated one from the Open Quantum Materials Database"}, "values": {"mean_charges_e": {"Mg": 1.59, "Rh": -1.81, "Al": 2.03}, "mean_basin_volumes_Å3": {"Mg": 5.0, "Rh": 22.6, "Al": 5.3}}, "ground_state": {"method": "r²SCAN", "program": "our DFT code", "energy_above_hull_meV_per_atom": 0, "magnetic_order": "none"}, "run_times": {"this_property": ["Our DFT code, r²SCAN single point with Bader charges (4 atoms, 3,872 k-points): 17 s on 4 vCPUs (AMD EPYC)."]}}